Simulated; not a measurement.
{"property": "capture of carriers at a defect's level", "host": "α-quartz SiO₂", "formula": "SiO2", "space_group": "P3_221", "defect": "P on a site of Si next to an interstitial H", "symbol": "P_Si–H_i", "level": "(+2/+1)", "series": ["Capture at the levels of P_Si–H_i in α-quartz SiO₂", "Capture at the (+2/+1) level of P_Si in α-quartz SiO₂, alone and with a neighbouring defect", "Capture at the (+2/+1) level of H_i in α-quartz SiO₂, alone and with a neighbouring defect"], "method": "Every value is calculated by DFT, and not measured, in our plane-wave PAW DFT code. Each is under its method's name: the screened hybrid HSE06; DD-r²SCAN, which is r²SCAN with a share of 1/ε∞ = 0.417 of unscreened exact exchange; the middle-range hybrid HISS; or plain r²SCAN, whose gap is too narrow. The cell has 144 sites, on r²SCAN's lattice, with one mean-value k-point and smooth cutoffs centred on 510 eV (HSE06 and HISS) and 540 eV (DD-r²SCAN and r²SCAN). Each charge's start came from a search of many sites, shapes and spins in r²SCAN and HSE06, on an earlier build. HSE06 relaxed those starts. To find two states that a downhill path joins, one charge's structure is then given the other charge and relaxed. Each method relaxed both states at those spins, and followed each along the line through the minima, with closed shells kept unpolarised. Lower electronic states were searched for at both minima's structures, and not at the other points. The points take a looser SCF tolerance than the default, which moved a test's energy by under 0.2 meV. Where the carrier leaves its orbital on the defect, the difference of the two curves is extended as a straight line. Levels have Kumagai and Oba's correction (Phys. Rev. B 89, 195205), and count from that method's own band edges. The ions beyond the cell are added, as a second vibration that a point charge displaces, to the relaxation energies, Huang–Rhys factors, light, barriers and cross-sections. Cross-sections follow Alkauskas, Yan and Van de Walle (Phys. Rev. B 90, 075202), on each method's anharmonic curves. All take HSE06's electron–phonon coupling with the bands within 26 meV of the edge, uncorrected for the cell's charge, and a point charge's Sommerfeld factor at HSE06's harmonic mean mass. That analysis is by our own code. There is no spin–orbit coupling, dispersion term, vibrational entropy or narrowing of the gap by vibrations.", "lab_check": {"result": "This kind missed most of the marks that were set before it was compared with measurements. Only its levels passed. The figures are HSE06's, mostly for Si, Ge and GaN, and no gate oxide or silicon nitride was checked.", "levels": "Passed in HSE06 and DD-r²SCAN, and missed in the other two. 55 of 57 were found, and missed by 0.13 eV on average (10% of the gap), and by up to 0.67. DD-r²SCAN's missed by 0.13, HISS's by 0.18 and r²SCAN's by 0.28. Differences within a host missed by 0.14 eV, which is 90% of their mean size, though those over 0.2 eV had the right sign in 93% of pairs. The only three in oxides (Ga₂O₃ and ZnO) were all about 0.4 eV too shallow (34 to 71% of their depth). HSE06's gaps of GaN and AlN are 8% too narrow, and the other hybrids' 5 to 16% too wide. Oxides' gaps may be further off.", "relaxation_energies": "Missed. 20 were too large by 0.17 eV on average (53% of the measured mean), as an offset and not a factor, and the other hybrids' were larger still. In GaN about 0.07 eV of that comes from how the measured ones are defined. Changes within a host were good to 28%, and those over 0.1 eV had the right sign in 96% of pairs. Ten phonon energies were 37% too low, largely as they leave out the ions beyond the cell.", "light": "Missed. All 16 energies were too low, by 0.45 eV on average (17%; DD-r²SCAN's missed by 12% and HISS's by 11%) and by up to 1.3 in ZnO, though changes over 0.2 eV within a host all had the right sign. Ten widths in GaN were within 11% on average, but their order was unreliable.", "cross_sections": "Missed badly. 30 of 44 got a value. The 16 that release under three times their relaxation energy were off by a median factor of 10, and by up to 10⁵. The other 14 were off by a median factor of about 6,000, and by up to 10¹⁰ or more, nearly all too low, as were all 7 at attractive centres.", "barriers": "Missed. The cross-sections' own had a value for only 11, which missed by 0.02 eV on average, or as much as their size. Of the 16 classical barriers on the curves, 8 were under 0.1 eV, and the rest were 0.12 to 2.3 eV. So a high barrier or a small cross-section here doesn't show that the real capture is slow."}, "known_error": "A random sample, of 69 levels of 25 defects, was repeated in HSE06 in a cell about twice as large, at one k-point. In gaps over 2 eV the levels moved by 0.3% of the gap on average, the relaxation energies by 1.5% of their mean and the barriers by 5% of theirs. In narrower gaps those were 1.3%, 7% and 27%, the last mostly in a few cases. Cross-sections typically moved under twofold, but at worst by over 10⁵ (in Ge). By the later, fuller set of those repeats, about one in nine distances between the minima, and one in seven Huang–Rhys factors, moved by 10% or more. Searching 26 crossings in all coordinates changed their barriers by about 20% of their mean, and lowered 5 by over 0.1 eV. In a small cell, VASP's HSE06 repeated 172 sums of the two relaxation energies to 0.3% of their mean in the wider gaps, and to 0.5% in the narrower. In one more it ended in another electronic state, and was 55% higher. A barrier that rests on an extended curve is rough. Searching 61 defects again, with three times the random moves, found a lower state at 7 of their 183 stable charges (4%).", "definitions": "Q is the mass-weighted distance along the straight line from the higher charge's minimum (x = 0) to the lower's (x = 1). A charge's relaxation energy is its energy at the other's structure above its own minimum. Its phonon energy is from the cell's curvature along Q about that minimum, and its Huang–Rhys factor counts the phonons in its relaxation. A barrier on the curves is the least classical energy at which the two states meet, with the carrier at its band's edge. Tunnelling or a crossing off the line can make a real activation energy far lower, and a repulsive centre's field adds to it. Marcus's is (released − λ)²/4λ, for the mean relaxation energy λ, where the two are within twofold. A capture is inverted if it releases more than the final charge's relaxation energy. Light's energies are vertical ones, between the level and that band's edge. They're given where they lie in the gap and both charges keep the carrier on the defect, and don't show that it glows. A width is at half height, for a Gaussian. It takes one vibration along the line for all those in the cell, and so is narrower than they would give wherever soft and stiff ones both take part. A cross-section is for direct capture by many phonons alone, into one final structure, and is the coefficient over √(3kT/m), with the density-of-states mass. It leaves out capture through excited or hydrogen-like states, other vibrations, Auger capture and light, so a real one can be far larger. The carrier is taken to be in its band, though many oxides trap holes by themselves. A host's atom between the sites, with an empty site beside it, has sometimes just swung aside by about 1 Å, with its bonds whole. A small v is a vacancy.", "notes_with_values_in_HSE06_unless_they_name_another_method": ["Some of these results are doubtful; see the notes after them."], "band_gap_eV": {"HSE06": 7.82, "DD-r²SCAN": 10.58, "HISS": 8.97, "r²SCAN": 6.61}, "level_above_valence_band_eV": {"HSE06": 3.83, "DD-r²SCAN": 5.43, "HISS": 4.58, "r²SCAN": 2.82}, "distance_between_the_minima_u½Å": {"HSE06": 7.25, "DD-r²SCAN": 7.18, "HISS": 7.27, "r²SCAN": 7.26}, "longest_move_of_an_atom_Å": {"HSE06": 1.05, "DD-r²SCAN": 1.04, "HISS": 1.04, "r²SCAN": 1.05}, "part_of_each_relaxation_energy_from_ions_beyond_the_cell_eV": 0.33, "states": [{"charge": 2, "net_spin_μB": 0, "structure_in_HSE06": "One H lies between the sites, with 1 O at 1.02 Å. One P lies on a 4-fold site of Si, with 4 O at 1.50 to 1.65 Å. Those two atoms are 2.25 Å apart.", "relaxation_energy_eV": {"HSE06": 4.66, "DD-r²SCAN": 5.07, "HISS": 5.05, "r²SCAN": 4.13}, "phonon_energy_meV": {"HSE06": 66, "DD-r²SCAN": 68, "HISS": 67, "r²SCAN": 64}, "Huang_Rhys_factor": {"HSE06": 68.0, "DD-r²SCAN": 72.0, "HISS": 73.0, "r²SCAN": 62.0}}, {"charge": 1, "net_spin_μB": 1, "structure_in_HSE06": "One H lies between the sites, with 1 O at 0.96 Å. One P lies between the sites, with 3 O at 1.51 to 1.55 Å. A 4-fold site of Si is empty, 2.18 Å from the H and 1.10 Å from the P. Those two atoms are 3.22 Å apart.", "relaxation_is_a_rough_one_from_an_extended_curve_in": "HSE06, DD-r²SCAN, HISS and r²SCAN", "relaxation_energy_eV": {"HSE06": 4.72, "DD-r²SCAN": 4.79, "HISS": 4.7, "r²SCAN": 4.5}, "phonon_energy_meV": {"HSE06": 39, "DD-r²SCAN": 41, "HISS": 40, "r²SCAN": 39}, "Huang_Rhys_factor": {"HSE06": 110.0, "DD-r²SCAN": 110.0, "HISS": 110.0, "r²SCAN": 110.0}}], "electron_capture": {"reaction": "P_Si–H_i(+2) + e⁻ → P_Si–H_i(+1)", "centre": "attractive", "energy_released_eV": {"HSE06": 3.99, "DD-r²SCAN": 5.15, "HISS": 4.39, "r²SCAN": 3.79}, "barrier_rests_on_an_extended_curve_in": "HSE06, DD-r²SCAN, HISS and r²SCAN", "barrier_on_the_curves_eV": {"HSE06": "0.0 to 0.1, by where the extension begins", "DD-r²SCAN": 0.03, "HISS": 0.02, "r²SCAN": "0.0 to 0.1, by where the extension begins"}, "Marcus's_barrier_eV": {"HSE06": 0.03, "DD-r²SCAN": 0.0, "HISS": 0.01, "r²SCAN": 0.02}, "absorbed_light_that_frees_the_carrier_eV": {"DD-r²SCAN": 10.23}, "doubts_on_the_cross_section": "An attractive centre often captures much faster through its hydrogen-like states. A value over 8.7e-14 cm² passes what s-wave scattering allows at 300 K, so it only shows that the capture is very fast.", "direct_multiphonon_cross_section_at_300_K_cm²": {"DD-r²SCAN": 4.3e-12, "HISS": 5.9e-12}, "its_range_among_the_hybrids_in_decades": 0.1, "in_HSE06": {"coupling_eV_per_u½Å": 0.051, "coupling_taken_at": "P_Si–H_i(+1)", "Sommerfeld_factor_at_300_K": 51.0}}, "hole_capture": {"reaction": "P_Si–H_i(+1) + h⁺ → P_Si–H_i(+2)", "centre": "repulsive", "energy_released_eV": {"HSE06": 3.83, "DD-r²SCAN": 5.43, "HISS": 4.58, "r²SCAN": 2.82}, "barrier_on_the_curves_eV": {"DD-r²SCAN": 0.03, "HISS": 0.04}, "Marcus's_barrier_eV": {"HSE06": 0.04, "DD-r²SCAN": 0.01, "HISS": 0.0, "r²SCAN": 0.13}, "emitted_light_eV": {"DD-r²SCAN": 0.35}, "doubts_on_the_cross_section": "In HSE06, DD-r²SCAN and HISS the curves cross close to the minimum at which the coupling was taken, where a coupling that is linear in the move vanishes, so the cross-section may be off tenfold or more, mostly by being too small. A point charge overstates the repulsion of so heavy or weakly screened a carrier.", "direct_multiphonon_cross_section_at_300_K_cm²": {"HSE06": "under 1e-24", "DD-r²SCAN": "under 1e-24", "HISS": "under 1e-24", "r²SCAN": "under 1e-24"}, "in_HSE06": {"coupling_eV_per_u½Å": 0.0093, "coupling_taken_at": "P_Si–H_i(+1)", "Sommerfeld_factor_at_300_K": 4.2e-10}}, "agreement_between_methods": {"the_level_lies": {"in the gap's lower half": "HSE06 and r²SCAN", "in the gap's upper half": "DD-r²SCAN and HISS"}, "the_lower_barrier_on_the_curves_is": {"neither, within 0.05 eV or both too high": "DD-r²SCAN and HISS"}, "the_electron's_capture_is": {"not inverted": "HSE06, HISS and r²SCAN", "inverted": "DD-r²SCAN"}, "the_hole's_capture_is": {"not inverted": "HSE06, HISS and r²SCAN", "inverted": "DD-r²SCAN"}, "range_of_λ_among_the_hybrids_as_percent_of_its_mean": 5}, "atoms_in_HSE06": {"orbital_that_takes_the_carrier": "By Löwdin's projections at x = 0.44 and one k-point, which can make like atoms differ, it has 59% on P1 (mostly p), 10% on O3 (mostly p), 10% on O4 (mostly p) and 9% on O2 (mostly p), and 0% on the half of the atoms that is furthest from the defect.", "bonds_and_near_distances_that_change_most_Å_from_+2_to_+1": ["O1–P1 1.648 → 2.885", "Si1–O1 1.865 → 1.624", "O1–H1 1.023 → 0.962", "Si2–O2 1.710 → 1.658", "O3–P1 1.502 → 1.547", "Si1–O6 1.568 → 1.611"], "columns": "atom | place at x = 0, in Å from the defect's middle | move to x = 1, in Å | moments at x = 0 and 1, in μB | Bader charges likewise", "nearest_atoms": ["H1 | 0.69 0.78 0.43 | 0.10 -0.20 0.04 | 0.00 0.00 | 0.70 0.63", "P1 | -0.69 -0.78 -0.43 | -0.83 -0.41 -0.48 | 0.00 0.56 | 3.93 3.08", "O1 | 0.66 -0.24 0.35 | 0.29 -0.12 -0.03 | 0.00 0.00 | -1.52 -1.45", "O2 | -0.30 -1.88 -1.37 | -0.09 -0.15 -0.10 | 0.00 0.10 | -1.62 -1.61", "O3 | -1.14 0.48 -1.12 | -0.17 -0.17 -0.12 | 0.00 0.11 | -1.62 -1.59", "O4 | -1.60 -1.27 0.66 | -0.09 -0.13 -0.06 | 0.00 0.11 | -1.61 -1.58", "O5 | 0.73 2.53 0.55 | 0.10 0.27 0.11 | 0.00 0.00 | -1.65 -1.68", "Si1 | 1.91 -1.09 1.45 | 0.03 0.01 -0.06 | 0.00 0.00 | 3.33 3.34", "Si2 | 0.52 -3.12 -2.22 | 0.00 -0.06 -0.04 | 0.00 0.01 | 3.35 3.35", "O6 | 3.14 -1.33 0.51 | 0.21 -0.07 0.19 | 0.00 0.00 | -1.67 -1.67"]}, "curves_in_HSE06": {"columns": "x | Q in u½Å | the cell's energy in eV above its own minimum, of P_Si–H_i(+2) | of P_Si–H_i(+1). Brackets mark a point that the curve leaves out, as one charge's electrons are changing their state there or before it, and a dash one that wasn't obtained.", "points": ["-0.25 | -1.84 | 2.660 | (5.357)", "-0.20 | -1.46 | 1.450 | (4.191)", "-0.14 | -1.03 | 0.634 | (3.408)", "-0.09 | -0.67 | 0.240 | (3.028)", "0.00 | 0.00 | 0.000 | (2.765)", "0.11 | 0.80 | 0.225 | (2.838)", "0.22 | 1.61 | 0.727 | (2.866)", "0.33 | 2.41 | 1.328 | 2.532", "0.44 | 3.22 | 1.925 | 2.032", "0.56 | 4.03 | 2.469 | 1.477", "0.67 | 4.83 | 2.952 | 0.926", "0.78 | 5.64 | 3.398 | 0.449", "0.89 | 6.44 | 3.847 | 0.120", "1.00 | 7.25 | 4.333 | 0.000", "1.12 | 8.13 | 4.938 | 0.155", "1.24 | 8.98 | (5.633) | 0.602", "1.36 | 9.89 | (6.540) | 1.390", "1.50 | 10.88 | (7.756) | 2.579"]}, "host_crystal": {"primitive_cell_Å": ["4.9192 0.0000 0.0000", "-2.4596 4.2602 0.0000", "0.0000 0.0000 5.4160"], "supercell_matrix": [[-2, 1, 0], [-2, -3, 0], [2, 1, 2]], "nearest_image_Å": 13, "means_over_directions_in_r²SCAN": {"optical_permittivity": 2.4, "static_permittivity": 4.5, "mean_longitudinal_optical_phonon_meV": 124}, "masses_of_one_band_and_valley_in_HSE06": {"electron": {"density_of_states": 0.49, "harmonic_mean": 0.49}, "hole": {"density_of_states": 4.2, "harmonic_mean": 3.0}}}, "notes_on_the_results": {"notes_with_values_in_HSE06_unless_they_name_another_method": ["At the other charge's structure P_Si–H_i(+2) has a lower electronic state than the one whose values are given: by 0.12 eV in r²SCAN (net spin 0 μB).", "In P_Si–H_i(+1), P has left its site.", "P_Si–H_i(+1) is never the lowest charge (a negative U), by at least 0.61 eV: +2 and 0 are equal at 3.23 eV from the valence band's edge.", "In the search for starts this pair at +2 lay above its separated parts at every Fermi level, so there it isn't bound, and would last only while they can't move.", "In HSE06, DD-r²SCAN and r²SCAN the carrier changes its orbital on the defect between the minima. The curves keep to one orbital, so barriers beyond that change are less sure.", "In HSE06, DD-r²SCAN, HISS and r²SCAN an atom moves by over 0.6 Å, so one straight vibration describes the change only roughly.", "A level that involves a strongly relaxed state can depend on the cell. "]}, "run_times": ["HSE06 relaxation and search for lower electronic states in our DFT code, 3 runs (145 atoms): 17 to 23 s each on one H100.", "HSE06 in our DFT code: both charges' relaxations, the points of both curves, and the searches for lower electronic states (145 atoms): 161 s on one H100.", "HSE06 relaxation of the perfect supercell, and band edges in the primitive cell, in our DFT code (144 atoms): 15 s on one H200.", "HSE06 electron–phonon couplings with the band edges in our DFT code (145 atoms): 115 s on one H100.", "DD-r²SCAN in our DFT code: both charges' relaxations, the points of both curves, and the searches for lower electronic states (145 atoms): 269 s on one H100.", "DD-r²SCAN relaxation of the perfect supercell, and band edges in the primitive cell, in our DFT code (144 atoms): 14 s on one H200.", "HISS in our DFT code: both charges' relaxations, the points of both curves, and the searches for lower electronic states (145 atoms): 248 s on one H100.", "HISS relaxation of the perfect supercell, and band edges in the primitive cell, in our DFT code (144 atoms): 24 s on one H200.", "r²SCAN in our DFT code: both charges' relaxations, the points of both curves, and the searches for lower electronic states (145 atoms): 827 s on 32 vCPUs (AMD EPYC 9755).", "r²SCAN relaxation of the perfect supercell, and band edges in the primitive cell, in our DFT code (144 atoms): 10 s on 32 vCPUs (AMD EPYC)."]}